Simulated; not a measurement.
{"formula": "Ta2Pd3Se8", "space_group": "Pbam", "property": "point defect", "of": {"defect": "Se vacancy", "site": ["Se", "4h", 0.0679, 0.3759, 0.5]}, "method": {"name": "DD-RSH-CAM supercell at one k-point, with the atoms held where r²SCAN left them after a search in PBEsol, and corrected for its size", "program": "VASP 6.6.1, with our DFT code for the band gap and the permittivities, and pydefect 0.10.1 for the correction", "known_error": "Seven anion vacancies' levels were 0.2 eV from measured ones on average."}, "caution": "Some of these results are doubtful; see the notes after them.", "structure": {"cell": {"a": 11.053, "b": 15.456, "c": 3.583}, "sites": [["Pd", "2a", 0, 0, 0], ["Pd", "4g", 0.1406, 0.2782, 0], ["Ta", "4h", 0.2007, 0.8769, 0.5], ["Se", "4g", 0.0322, 0.8434, 0], ["Se", "4g", 0.2223, 0.9996, 0], ["Se", "4h", 0.0679, 0.3759, 0.5], ["Se", "4h", 0.2334, 0.7134, 0.5]], "relaxed_in": "r²SCAN", "starting_structure": "a calculated one from the Materials Project"}, "values": {"host_band_gap_eV": 1.25, "stable_charges": [1, 0], "further_charges_may_be_stable": true, "transition_levels": [{"charges": "+1/0", "above_valence_band_eV": 0.4, "below_conduction_band_eV": 0.85}]}, "ground_state": {"method": "r²SCAN", "program": "our DFT code", "energy_above_hull_meV_per_atom": 0, "magnetic_order": "none"}, "notes_on_the_results": {"notes": ["Charges from +2 to 0 were calculated, in a supercell of 78 atoms whose images lie 10.7 Å apart. There, at one mean-value k-point, away from Γ, VASP relaxed seven defect structures with PBEsol, and then, with r²SCAN, the best at each charge that the defect held. A relaxation stops, often at its first step in the second functional, once it is predicted to gain under 4 meV more in the first or 8 meV in the second, and that gain is counted. One that runs out of steps may have up to 50 meV left. The size correction (after Kumagai and Oba) uses a static permittivity of 11.5 to 17.7 by axis. Of three sites it is on the one that is lowest at a charge of +2, by 0.14 and 0.79 eV in PBEsol. Its other charges were started only there, and on another site its levels may differ. Of the four sites that Se has, only three were calculated.", "VASP then ran DD-RSH-CAM on three of the defect's structures and on the perfect cell, with the atoms held. Those are the states that were stable in r²SCAN or might become so, and the hybrid hasn't tested any other charge. The valence-band top is the perfect cell's highest level, moved by r²SCAN's step from its k-point to the true top, and the gap of 1.3 eV is DD-RSH-CAM's by our DFT code. These values leave out spin–orbit coupling, which narrows the ground state's gap by 0.02 eV. DD-RSH-CAM's share of exact exchange falls from 100% at short range to 8% at long range, which is the inverse of the crystal's electronic permittivity, and is half way between at 0.4 Å. Where a band edge is made of d levels whose shell isn't full, DD-RSH-CAM's gap can be far too wide: by 1 to 3 eV in the monoxides from MnO to NiO (Liu et al., 2020, J. Phys.: Condens. Matter 32, 015502). In our tests it is 0.7 eV too wide in TiO₂, whose shell is empty, and in LiCoO₂, whose cobalt has no moment, it is 6.5 eV where HSE06 gives 4.2.", "As the Fermi level rises through the gap, the defect's charge goes from +1 to 0. (+1/0) lies 0.40 eV above the valence-band top and 0.85 eV below the conduction-band bottom. No negative state was found to be stable in the gap.", "Counting from the valence-band top, the study from r²SCAN's energies, in HSE06's gap of 1.2 eV, has (+1/0) at 0.33 eV. That puts (+1/0) 0.90 eV below HSE06's conduction-band bottom.", "At a charge of +1, with one unpaired electron and 66% of the atoms' spin on two Pd, two Se and one Ta, its 2 nearest Pd (at first 2.48 Å away) move by under 0.05 Å on average, and its nearest Ta (at first 2.56 Å away) moves about 0.2 Å outwards. At a charge of 0, its 2 nearest Pd (at first 2.48 Å away) move by under 0.05 Å on average, and its nearest Ta (at first 2.56 Å away) moves about 0.1 Å outwards.", "No run was made at a negative charge, since the search stops where PBEsol shows no level of the defect's own for more electrons, so such a state isn't ruled out.", "The remaining notes are on the crystal's structure and ground state.", "At its size, the gap in r²SCAN is typically 20 to 40% too narrow, by our tests, and can be under half the real one."]}, "run_times": {"this_property": ["Our DFT code, r²SCAN DFPT permittivity and Born charges with their ground state (26 atoms, 40 k-points, 144-point k-mesh for the density and further k-points of its own for the field's response): 3.8 min on 16 vCPUs (AMD EPYC).", "Our DFT code, RPA@r²SCAN dielectric matrix at one q-point with its ground state (26 atoms, 3 k-points, 2,554 empty bands, 100 eV screening cutoff): 2.5 min on 16 vCPUs (AMD EPYC).", "Our DFT code, DD-RSH-CAM single point, 2 runs (26 atoms, 24 k-points): 5.9 to 7.0 min each on 32 vCPUs (AMD EPYC).", "Our DFT code, DD-RSH-CAM's screened stand-in single point with band energies (26 atoms, 24 k-points, bands at 5 k-points): 10 min on 32 vCPUs (AMD EPYC).", "Our DFT code, r²SCAN single point (26 atoms, 20 k-points): 28 s on 4 vCPUs (AMD EPYC).", "Our DFT code, HSE06 single point with band energies (26 atoms, 24 k-points, bands at 5 k-points): 6.0 min on 32 vCPUs (AMD EPYC).", "Our DFT code, HSE06 single point (26 atoms, 24 k-points): 4.1 min on 32 vCPUs (AMD EPYC).", "Our DFT code, r²SCAN single point with band energies (26 atoms, 32 k-points, bands at 4 k-points): 44 s on 4 vCPUs (AMD EPYC).", "Our DFT code, r²SCAN DFPT Γ-point phonons, permittivity and Born charges with their ground state (26 atoms, 40 k-points, 144-point k-mesh for the density and further k-points of its own for the field's response): 18 s on one H100 GPU.", "pydefect, finite-size charge corrections, 9 runs: 2 to 3 s each on 4 vCPUs, summing to 21 s.", "Its runs, timed or not, include those on the perfect crystal, and the semilocal search for the defect's structures."]}}